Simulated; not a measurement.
{"formula": "Zn0.933Ca0.067Se", "space_group": "F-43m", "property": "random alloy", "of": {"alloy": "Zn1-xCaxSe", "x": 0.067}, "method": {"name": "r²SCAN on a special quasirandom cell of 90 atoms, at 0 K and without the entropy of mixing; the gap is HSE06's without spin–orbit coupling, self-consistent on one k-point, plus what a dense mesh adds in the end members, and with degenerate band edges averaged", "program": "The DFT code, and icet 4.0 for the arrangement", "known_error": "In our tests on 14 alloys of tetrahedral semiconductors, the gap (with spin–orbit coupling, where that was calculated) was on average 0.2 eV narrower than the measured one (mostly at low temperature)."}, "notes": ["The gap with spin–orbit coupling is HSE06's, less the 0.12 eV that the coupling takes from the end members' gaps in r²SCAN, in proportion.", "In our tests two codes' mixing energies differed by up to 1.3 meV per atom, which here would be 0.04 eV in the interaction parameter.", "The cell holds only 3 Ca atoms, so it is a rough stand-in for a random alloy, above all for the bowing.", "The distances are means over each shared site's 4 nearest atoms.", "The formation energy is relative to hcp Zn, fcc Ca and trigonal Se."], "values": {"band_gap_eV": 2.45, "band_gap_with_spin_orbit_eV": 2.33, "gap_type": "direct", "valence_top_at": "Γ", "conduction_bottom_at": "Γ", "bowing_at_this_x_eV": 1.38, "end_members_gaps_in_this_structure_eV": {"ZnSe": 2.42, "CaSe": 4.09}, "mixing_energy_meV_per_atom": 19.2, "interaction_parameter_eV_per_shared_site": 0.618, "formation_energy_eV_per_atom": -0.909, "density_g_per_cm3": 5.06, "volume_Å3_per_atom": 23.43, "volume_above_vegards_law_percent": -0.2, "mean_nearest_neighbour_distances_Å": {"Zn–Se": 2.46, "Ca–Se": 2.76}}, "structure": {"cell": {"a": 5.723}, "sites": [[{"Zn": 0.933, "Ca": 0.067}, "4a", 0, 0, 0], ["Se", "4c", 0.25, 0.25, 0.25]], "relaxed_in": "r²SCAN", "starting_structure": "one between the relaxed ZnSe and CaSe, both begun in the structure of ZnSe, which is a measured one from the Crystallography Open Database"}, "ground_state": {"method": "r²SCAN", "program": "dft", "energy_above_hull_meV_per_atom": 40}, "notes_on_the_results": {"notes": ["The bowing is of the gap at Γ, which is 2.42 eV in ZnSe and 4.17 in CaSe.", "Among measured and predicted phases the hull is of ZnSe (F-43m) and CaSe (Fm-3m), and lies 21 meV per atom below the end members in this structure, from which the mixing energy is taken.", "The structure is the supercell's average, in ZnSe's symmetry, and the atoms lie up to 0.40 Å from its sites. A learned potential took the relaxation's first steps, and DFT finished it."]}, "run_times": {"this_property": ["r²SCAN single point, 2 runs (2 atoms): 5 s (6×6×6 k-mesh, spin-polarised) and 5 s (9×9×9 k-mesh) on 4 vCPUs (Intel Xeon).", "r²SCAN relaxation (2 atoms, 6×6×6 k-mesh, 4 steps): 4 s on 4 vCPUs (Intel Xeon).", "r²SCAN single point with band energies, 2 runs (2 atoms, 6×6×6 k-mesh): 4 s (bands at 51 k-points) and 4 s (bands at 2 k-points) on 4 vCPUs (Intel Xeon).", "The learned potential PET-MAD, first guess at the structure, which DFT may not use (2 atoms): 15 s on 4 vCPUs (AMD EPYC).", "r²SCAN single point, 4 runs (2 atoms): from 3 s (5×5×5 k-mesh, spin-polarised) to 6 s (360 k-points) on 4 vCPUs (AMD EPYC), summing to 17 s.", "r²SCAN relaxation, 3 runs (2 atoms): from 4 s (5×5×5 k-mesh, 4 steps) to 4 s (8×8×8 k-mesh, 2 steps) on 4 vCPUs (AMD EPYC), summing to 12 s.", "r²SCAN relaxation (90 atoms, 2×2×2 k-mesh, 4 steps): 58 s on 16 vCPUs (AMD EPYC).", "r²SCAN single point with band energies, 4 runs (2 atoms): from 3 s (5×5×5 k-mesh, bands at 48 k-points) to 3 s (45 k-points, bands at 3 k-points) on 4 vCPUs (AMD EPYC), summing to 12 s.", "r²SCAN single point with band energies (90 atoms, 1 k-point, bands at 1 k-point): 88 s on 16 vCPUs (Intel Xeon).", "The learned potential PET-MAD, relaxations of the shaken end members, with the choice of their supercell (90 atoms): 59 s on 4 vCPUs (Intel Xeon).", "HSE06 single point with band energies, 4 runs (2 atoms, bands at 3 k-points): from 3 s (4×4×4 k-mesh) to 8 s (45 k-points) on 16 vCPUs, summing to 21 s.", "icet and the learned potential PET-MAD, search for a special quasirandom structure, and its relaxation to start DFT from (90 atoms): 36 s on 4 vCPUs (Intel Xeon).", "r²SCAN+SOC single point with band energies, 2 runs (2 atoms, 45 k-points, bands at 3 k-points): 4 to 5 s each on 4 vCPUs (AMD EPYC).", "HSE06 single point with unfolded bands (90 atoms, 1 k-point, bands at 1 k-point): 28 min on 32 vCPUs (Intel Xeon).", "Together these used 16 vCPU-hours.", "Its runs, timed or not, include those on its pure end members."]}}